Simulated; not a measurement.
{"material": "amorphous Ti₀.₇Sc₀.₃O₁.₈₅ on In₂AsP", "family": "amorphous insulators on silicon, germanium and other cubic channels", "design": {"channel": "In2AsP", "host": "Ti", "guest": "Sc", "share": 0.3, "nitrogen": 0}, "what": "one periodic stack of amorphous Ti₀.₇Sc₀.₃O₁.₈₅ and In₂AsP(001), with two interfaces", "formula": "In48Sc16Ti37As20O110P20", "method": "A stack is periodic, with two abrupt interfaces on In₂AsP(001), and has no native oxide, interlayer, hydrogen or fixed charge. Both of the channel's faces end in In. The insulator has just enough extra anions to take the electrons of the faces' cut bonds. The channel is an unstrained, ordered cell of eight atoms, and not a random alloy. The insulator was melted and quenched between the faces by the learned potential PET-MAD, with every mass set to 25 u, under restraints that keep the channel whole, its back bonds free of anions, the anions apart and the film unpolarised. Then r²SCAN relaxed it for up to about eight steps at one k-point, with the channel's inner planes held, and lined up the two sides by the potentials at their atoms. The insulator's edges are medians over 6 cells of the glass alone, which PET-MAD quenched and r²SCAN relaxed. They are from PBE0 with 1/ε∞ of exact exchange, in one snapshot of PET-MAD's zero-point and 300 K vibrations. The channel's edges are HSE06's at r²SCAN's lattice, with the valence edge raised as spin–orbit coupling raises r²SCAN's. The code is our DFT code, but for the channel's lattice and spin–orbit shift and the glass's ε∞, which are VASP's.", "check_against_measurements": {"summary": "This method failed its check, against internal photoemission from one group on 12 channels and photoemission from seven groups on silicon. Between channels, a change in the insulator's conduction edge over the channel's valence edge was 0.68 eV off (root mean square), where 0.5 was allowed and predicting no change gives 0.70. A change of insulator was 0.69 eV off for electrons, against 0.64, and 0.87 for holes, against 0.92. Without silica, both were about twice as far off as predicting no change. Against internal photoemission, the conduction edges of insulators other than silica lay 0.5 eV too low on silicon, on average, and 0.5 eV too high on germanium. Barriers for holes were 0.7 eV too high on average, and Al₂O₃'s and HfO₂'s on silicon 0.9 to 2.3 eV too high. Nine of the alloy channels weren't compared, SiGe among them. The channel's gap, which the barrier for electrons subtracts, is unchecked, as are the density, the permittivity and the bonds.", "properties": {}}, "caveats": ["The potential feels no long-range field, and it sets where the ions near the interface end up, and so the interface's dipole. Melting eight pairs again in r²SCAN moved their mean barriers by up to 0.7 eV, and the standard errors leave that out.", "A stack has a gap if r²SCAN gives it over 0.3 eV at its one k-point. The others are averaged in, and the mean is unsound if they are the majority.", "By our own rule, a cell is partly crystallised if its cations' strongest Bragg peak is over half a perfect crystal's. Glassy ones have 0.15 to 0.4 of it, and some lie between.", "The hybrid's gaps of these glasses can miss those of real films by about 2 eV either way. Silica's is 9.9 eV against a measured 8.9 (Afanas'ev and Stesmans, 2000)."], "this_stack": {"electron_barrier_ev": 1.892, "hole_barrier_ev": 2.246, "r2scan_gap_at_one_k_point_ev": 1.532}, "mean_of_all_stacks": {"electron_barrier_ev": 1.786, "hole_barrier_ev": 2.351, "percent_with_a_gap": 100.0}, "partly_crystallised": false, "strongest_bragg_peak_of_the_cations": 0.248, "mean_atom_of_the_channel_faces": {"bonds_to_insulator_anions": 2.188, "bonds_to_insulator_cations": 0.188, "bonds_along_the_face": 0.0, "share_with_under_four_bonds": 0.0}, "largest_force_left_ev_angstrom": 0.175, "quench_ps": 13.8, "structure_from_learned_potential": {"lattice_angstrom": [[12.012, 0.0, 0.0], [0.0, 12.012, 0.0], [0.0, 0.0, 31.31]], "sites_fractional": [["In", 0.9993, 0.0176, 0.4846], ["In", 0.267, 0.2712, 0.4771], ["In", 0.0127, 0.5153, 0.4898], ["In", 0.2696, 0.7975, 0.4822], ["In", 0.5205, 0.0067, 0.4682], ["In", 0.7203, 0.2543, 0.4777], ["In", 0.5078, 0.509, 0.487], ["In", 0.7259, 0.7196, 0.4819], ["P", 0.123, 0.3845, 0.4368], ["As", 0.3759, 0.1315, 0.4289], ["P", 0.1154, 0.8824, 0.4347], ["As", 0.3748, 0.6376, 0.4385], ["P", 0.6152, 0.3873, 0.4304], ["As", 0.8736, 0.1395, 0.4334], ["P", 0.6328, 0.8635, 0.4282], ["As", 0.8772, 0.6192, 0.4347], ["In", 0.0082, 0.2562, 0.3849], ["In", 0.2416, 1.0, 0.3845], ["In", 0.0032, 0.7491, 0.3856], ["In", 0.2492, 0.5074, 0.3872], ["In", 0.5064, 0.2547, 0.382], ["In", 0.751, 0.0026, 0.3844], ["In", 0.5011, 0.7478, 0.3835], ["In", 0.7483, 0.5016, 0.3838], ["P", 0.125, 0.125, 0.3357], ["As", 0.375, 0.375, 0.3357], ["P", 0.125, 0.625, 0.3357], ["As", 0.375, 0.875, 0.3357], ["P", 0.625, 0.125, 0.3357], ["As", 0.875, 0.375, 0.3357], ["P", 0.625, 0.625, 0.3357], ["As", 0.875, 0.875, 0.3357], ["In", 0.004, 0.0, 0.2877], ["In", 0.246, 0.25, 0.2877], ["In", 0.004, 0.5, 0.2877], ["In", 0.246, 0.75, 0.2877], ["In", 0.504, 0.0, 0.2877], ["In", 0.746, 0.25, 0.2877], ["In", 0.504, 0.5, 0.2877], ["In", 0.746, 0.75, 0.2877], ["P", 0.125, 0.375, 0.2398], ["As", 0.375, 0.125, 0.2398], ["P", 0.125, 0.875, 0.2398], ["As", 0.375, 0.625, 0.2398], ["P", 0.625, 0.375, 0.2398], ["As", 0.875, 0.125, 0.2398], ["P", 0.625, 0.875, 0.2398], ["As", 0.875, 0.625, 0.2398], ["In", 0.004, 0.25, 0.1918], ["In", 0.246, 0.0, 0.1918], ["In", 0.004, 0.75, 0.1918], ["In", 0.246, 0.5, 0.1918], ["In", 0.504, 0.25, 0.1918], ["In", 0.746, 0.0, 0.1918], ["In", 0.504, 0.75, 0.1918], ["In", 0.746, 0.5, 0.1918], ["P", 0.125, 0.125, 0.1439], ["As", 0.375, 0.375, 0.1439], ["P", 0.125, 0.625, 0.1439], ["As", 0.375, 0.875, 0.1439], ["P", 0.625, 0.125, 0.1439], ["As", 0.875, 0.375, 0.1439], ["P", 0.625, 0.625, 0.1439], ["As", 0.875, 0.875, 0.1439], ["In", 0.0039, 0.0047, 0.0957], ["In", 0.2386, 0.2585, 0.093], ["In", 0.0106, 0.5019, 0.0908], ["In", 0.2456, 0.7446, 0.0948], ["In", 0.5103, 0.9968, 0.0966], ["In", 0.7573, 0.2389, 0.0953], ["In", 0.5067, 0.4958, 0.0959], ["In", 0.7543, 0.7417, 0.0945], ["P", 0.1376, 0.3875, 0.0385], ["As", 0.3791, 0.1251, 0.0485], ["P", 0.1217, 0.8748, 0.0495], ["As", 0.3705, 0.6088, 0.0458], ["P", 0.6348, 0.3718, 0.05], ["As", 0.8851, 0.1228, 0.0432], ["P", 0.637, 0.8752, 0.0494], ["As", 0.8865, 0.6337, 0.0387], ["In", 0.0002, 0.2679, 0.9941], ["In", 0.2699, 0.976, 0.0068], ["In", 0.9968, 0.7928, 0.9886], ["In", 0.2807, 0.502, 0.9767], ["In", 0.5373, 0.222, 0.0068], ["In", 0.7697, 0.9733, 0.9953], ["In", 0.5067, 0.7478, 0.0102], ["In", 0.7719, 0.4727, 0.0009], ["O", 0.3621, 0.4606, 0.6771], ["O", 0.5275, 0.5431, 0.8997], ["O", 0.7345, 0.9941, 0.7891], ["Sc", 0.9813, 0.3793, 0.616], ["Ti", 0.6292, 0.2792, 0.5828], ["Ti", 0.1737, 0.3919, 0.7794], ["O", 0.5067, 0.0452, 0.6513], ["O", 0.9837, 0.323, 0.8904], ["O", 0.8558, 0.7333, 0.6266], ["O", 0.2365, 0.6842, 0.6731], ["Ti", 0.8149, 0.7828, 0.5685], ["Ti", 0.3484, 0.8923, 0.8379], ["O", 0.641, 0.1081, 0.4982], ["Sc", 0.7989, 0.4894, 0.5587], ["O", 0.7578, 0.8589, 0.5204], ["O", 0.6414, 0.8028, 0.6773], ["Ti", 0.8742, 0.4114, 0.7897], ["O", 0.5074, 0.3879, 0.7931], ["O", 0.3807, 0.8924, 0.6979], ["O", 0.7876, 0.193, 0.9181], ["Ti", 0.2205, 0.0988, 0.556], ["O", 0.0758, 0.7064, 0.6164], ["O", 0.206, 0.8938, 0.8011], ["Ti", 0.7897, 0.8416, 0.7934], ["Sc", 0.9486, 0.9903, 0.5951], ["Sc", 0.6265, 0.9228, 0.6275], ["O", 0.1917, 0.2236, 0.8706], ["O", 0.4771, 0.2834, 0.5845], ["Sc", 0.2739, 0.1473, 0.8179], ["O", 0.1885, 0.4137, 0.927], ["O", 0.2672, 0.2412, 0.5453], ["O", 0.4582, 0.7369, 0.5489], ["Ti", 0.5442, 0.2796, 0.8317], ["O", 0.5689, 0.9523, 0.5618], ["Sc", 0.9239, 0.9419, 0.8809], ["O", 0.3052, 0.0686, 0.7559], ["Ti", 0.2658, 0.7933, 0.9398], ["O", 0.0969, 0.3261, 0.7362], ["O", 0.3799, 0.3899, 0.5012], ["O", 0.4067, 0.6075, 0.8346], ["O", 0.3406, 0.6411, 0.9345], ["O", 0.8547, 0.6945, 0.8074], ["O", 0.34, 0.0168, 0.5812], ["Ti", 0.1035, 0.1377, 0.6508], ["Ti", 0.7167, 0.6918, 0.6519], ["O", 0.6917, 0.1444, 0.5941], ["O", 0.1433, 0.8787, 0.7239], ["O", 0.6596, 0.1103, 0.9866], ["O", 0.4136, 0.6334, 0.6256], ["Ti", 0.9373, 0.6685, 0.7505], ["Ti", 0.0954, 0.7488, 0.5594], ["Ti", 0.532, 0.6373, 0.5801], ["O", 0.761, 0.8688, 0.8574], ["O", 0.1077, 0.0697, 0.5944], ["O", 0.022, 0.5578, 0.877], ["Ti", 0.6607, 0.1262, 0.9255], ["Sc", 0.8142, 0.3555, 0.9034], ["O", 0.8976, 0.0508, 0.5367], ["O", 0.2464, 0.4293, 0.8466], ["Ti", 0.0909, 0.4281, 0.8762], ["O", 0.1407, 0.7346, 0.9576], ["O", 0.8131, 0.6089, 0.6904], ["O", 0.3136, 0.1862, 0.9325], ["O", 0.5652, 0.7487, 0.8984], ["O", 0.2375, 0.8788, 0.6419], ["O", 0.8822, 0.2584, 0.5931], ["Ti", 0.3023, 0.3142, 0.906], ["Ti", 0.3736, 0.3789, 0.5617], ["O", 0.5877, 0.4553, 0.7031], ["Sc", 0.5679, 0.0415, 0.8058], ["O", 0.6249, 0.0637, 0.8701], ["O", 0.6634, 0.7907, 0.772], ["O", 0.9504, 0.5243, 0.7597], ["O", 0.3975, 0.8524, 0.7778], ["O", 0.2672, 0.4524, 0.589], ["O", 0.6988, 0.3479, 0.535], ["O", 0.2739, 0.1132, 0.6615], ["Ti", 0.9584, 0.6204, 0.6483], ["O", 0.4837, 0.5012, 0.5596], ["O", 0.8984, 0.9058, 0.9564], ["Ti", 0.1785, 0.0963, 0.919], ["Sc", 0.6112, 0.3226, 0.7408], ["O", 0.3686, 0.8349, 0.9819], ["Ti", 0.0264, 0.1899, 0.7506], ["O", 0.8816, 0.3296, 0.6694], ["Ti", 0.6542, 0.6201, 0.9237], ["O", 0.0547, 0.0518, 0.8853], ["O", 0.3962, 0.9165, 0.5011], ["O", 0.5533, 0.2417, 0.9401], ["O", 0.91, 0.2565, 0.7898], ["Sc", 0.7579, 0.4455, 0.6792], ["O", 0.505, 0.9096, 0.8427], ["O", 0.8821, 0.3743, 0.9657], ["O", 0.2221, 0.8213, 0.5462], ["O", 0.8367, 0.6507, 0.5421], ["O", 0.0596, 0.7151, 0.7803], ["O", 0.6593, 0.2054, 0.7947], ["O", 0.452, 0.16, 0.8201], ["O", 0.9585, 0.9123, 0.8163], ["Ti", 0.3698, 0.4707, 0.8151], ["Ti", 0.3559, 0.993, 0.6422], ["O", 0.6336, 0.6604, 0.977], ["O", 0.0562, 0.3889, 0.8176], ["O", 0.8264, 0.439, 0.8415], ["O", 0.896, 0.0903, 0.7441], ["O", 0.4452, 0.8556, 0.6205], ["O", 0.0951, 0.6466, 0.518], ["O", 0.4329, 0.3451, 0.8701], ["O", 0.9724, 0.8431, 0.5594], ["Ti", 0.3643, 0.7546, 0.661], ["O", 0.4035, 0.3967, 0.9483], ["Sc", 0.7292, 0.0212, 0.5442], ["O", 0.1583, 0.0718, 0.506], ["O", 0.6343, 0.6015, 0.5173], ["O", 0.0943, 0.1127, 0.7083], ["Ti", 0.8054, 0.1282, 0.7945], ["O", 0.0138, 0.6941, 0.6961], ["O", 0.6422, 0.3279, 0.8737], ["O", 0.9271, 0.1015, 0.649], ["O", 0.7175, 0.01, 0.6765], ["O", 0.6164, 0.5765, 0.6371], ["O", 0.5562, 0.0007, 0.7413], ["O", 0.0661, 0.5066, 0.6462], ["O", 0.6887, 0.2185, 0.6966], ["O", 0.8885, 0.8403, 0.743], ["O", 0.0014, 0.9061, 0.6549], ["O", 0.6913, 0.3518, 0.6258], ["Sc", 0.2366, 0.5275, 0.6437], ["Ti", 0.4354, 0.8896, 0.5588], ["Ti", 0.5925, 0.0971, 0.6972], ["Ti", 0.4335, 0.6639, 0.8876], ["O", 0.4818, 0.2123, 0.7177], ["Ti", 0.9087, 0.6609, 0.8646], ["O", 0.1021, 0.1573, 0.9604], ["O", 0.1073, 0.2751, 0.638], ["O", 0.281, 0.5018, 0.7703], ["Ti", 0.4853, 0.5445, 0.6773], ["Sc", 0.015, 0.1913, 0.8503], ["O", 0.221, 0.9539, 0.9417], ["O", 0.763, 0.4008, 0.7485], ["Ti", 0.8128, 0.2162, 0.6393], ["Ti", 0.543, 0.3866, 0.917], ["O", 0.2856, 0.2845, 0.7776], ["O", 0.7922, 0.6384, 0.902], ["Ti", 0.0638, 0.8628, 0.781], ["O", 0.6629, 0.7456, 0.5941], ["O", 0.4584, 0.6835, 0.704], ["O", 0.9455, 0.4378, 0.5425], ["O", 0.7857, 0.9349, 0.5984], ["Ti", 0.6311, 0.9024, 0.8831], ["O", 0.858, 0.5085, 0.6195], ["O", 0.1039, 0.142, 0.7961], ["O", 0.3246, 0.7922, 0.881], ["O", 0.6827, 0.4565, 0.9394], ["Sc", 0.8748, 0.9779, 0.6967], ["Ti", 0.2868, 0.9217, 0.7465], ["O", 0.869, 0.1007, 0.8447], ["Sc", 0.3229, 0.2058, 0.7196], ["O", 0.301, 0.019, 0.8586], ["Ti", 0.1137, 0.8122, 0.668], ["Sc", 0.5346, 0.8276, 0.7349], ["O", 0.6722, 0.9548, 0.9346], ["O", 0.971, 0.7807, 0.8837]]}, "structure_after_r2scan": {"lattice_angstrom": [[12.012, 0.0, 0.0], [0.0, 12.012, 0.0], [0.0, 0.0, 31.31]], "sites_fractional": [["In", 0.0017, 0.0119, 0.4845], ["In", 0.2607, 0.2658, 0.4797], ["In", 0.9955, 0.5022, 0.4852], ["In", 0.2729, 0.7952, 0.4815], ["In", 0.5181, 0.0101, 0.471], ["In", 0.7294, 0.2476, 0.483], ["In", 0.5029, 0.4986, 0.4875], ["In", 0.7094, 0.7224, 0.478], ["P", 0.1234, 0.3809, 0.4355], ["As", 0.3732, 0.1305, 0.4305], ["P", 0.1163, 0.8781, 0.4345], ["As", 0.3746, 0.6323, 0.4388], ["P", 0.6205, 0.3797, 0.434], ["As", 0.8756, 0.1363, 0.4348], ["P", 0.6251, 0.8691, 0.4274], ["As", 0.8689, 0.6232, 0.4345], ["In", 0.0076, 0.2542, 0.385], ["In", 0.2412, 0.9985, 0.3847], ["In", 0.0013, 0.7477, 0.3854], ["In", 0.2487, 0.5049, 0.3868], ["In", 0.5058, 0.2538, 0.3836], ["In", 0.7517, 0.0034, 0.3848], ["In", 0.498, 0.7448, 0.3833], ["In", 0.7457, 0.4987, 0.3845], ["P", 0.125, 0.125, 0.3357], ["As", 0.375, 0.375, 0.3357], ["P", 0.125, 0.625, 0.3357], ["As", 0.375, 0.875, 0.3357], ["P", 0.625, 0.125, 0.3357], ["As", 0.875, 0.375, 0.3357], ["P", 0.625, 0.625, 0.3357], ["As", 0.875, 0.875, 0.3357], ["In", 0.004, 0.0, 0.2877], ["In", 0.246, 0.25, 0.2877], ["In", 0.004, 0.5, 0.2877], ["In", 0.246, 0.75, 0.2877], ["In", 0.504, 0.0, 0.2877], ["In", 0.746, 0.25, 0.2877], ["In", 0.504, 0.5, 0.2877], ["In", 0.746, 0.75, 0.2877], ["P", 0.125, 0.375, 0.2398], ["As", 0.375, 0.125, 0.2398], ["P", 0.125, 0.875, 0.2398], ["As", 0.375, 0.625, 0.2398], ["P", 0.625, 0.375, 0.2398], ["As", 0.875, 0.125, 0.2398], ["P", 0.625, 0.875, 0.2398], ["As", 0.875, 0.625, 0.2398], ["In", 0.004, 0.25, 0.1918], ["In", 0.246, 0.0, 0.1918], ["In", 0.004, 0.75, 0.1918], ["In", 0.246, 0.5, 0.1918], ["In", 0.504, 0.25, 0.1918], ["In", 0.746, 0.0, 0.1918], ["In", 0.504, 0.75, 0.1918], ["In", 0.746, 0.5, 0.1918], ["P", 0.125, 0.125, 0.1439], ["As", 0.375, 0.375, 0.1439], ["P", 0.125, 0.625, 0.1439], ["As", 0.375, 0.875, 0.1439], ["P", 0.625, 0.125, 0.1439], ["As", 0.875, 0.375, 0.1439], ["P", 0.625, 0.625, 0.1439], ["As", 0.875, 0.875, 0.1439], ["In", 0.0028, 0.0057, 0.0957], ["In", 0.2382, 0.2576, 0.093], ["In", 0.0096, 0.5022, 0.0907], ["In", 0.2459, 0.7432, 0.0947], ["In", 0.5093, 0.9972, 0.0966], ["In", 0.7556, 0.2394, 0.0951], ["In", 0.5052, 0.4967, 0.0961], ["In", 0.7542, 0.7409, 0.0947], ["P", 0.1336, 0.3846, 0.038], ["As", 0.3756, 0.1223, 0.0487], ["P", 0.1177, 0.872, 0.0506], ["As", 0.3659, 0.6039, 0.046], ["P", 0.6305, 0.37, 0.0504], ["As", 0.8814, 0.1216, 0.0429], ["P", 0.6343, 0.8718, 0.0499], ["As", 0.8837, 0.6314, 0.039], ["In", 0.9933, 0.2669, 0.9934], ["In", 0.2674, 0.9709, 0.0083], ["In", 0.9928, 0.7887, 0.9897], ["In", 0.2727, 0.4926, 0.978], ["In", 0.5323, 0.2205, 0.0072], ["In", 0.7648, 0.9705, 0.9958], ["In", 0.5046, 0.7414, 0.0117], ["In", 0.7628, 0.475, 0.0012], ["O", 0.3678, 0.4447, 0.6794], ["O", 0.518, 0.5346, 0.901], ["O", 0.7202, 0.9822, 0.7948], ["Sc", 0.0004, 0.3524, 0.6506], ["Ti", 0.6282, 0.2695, 0.589], ["Ti", 0.159, 0.381, 0.7786], ["O", 0.5076, 0.0307, 0.6529], ["O", 0.9737, 0.3124, 0.8911], ["O", 0.8534, 0.711, 0.6317], ["O", 0.2346, 0.6727, 0.6795], ["Ti", 0.8145, 0.7451, 0.5716], ["Ti", 0.3367, 0.8812, 0.8393], ["O", 0.6487, 0.0966, 0.5015], ["Sc", 0.8282, 0.4252, 0.5722], ["O", 0.7639, 0.8323, 0.5234], ["O", 0.6382, 0.792, 0.6793], ["Ti", 0.8679, 0.3997, 0.7935], ["O", 0.4907, 0.377, 0.7931], ["O", 0.3809, 0.8766, 0.7007], ["O", 0.7781, 0.1912, 0.9199], ["Ti", 0.2196, 0.0872, 0.5584], ["O", 0.0851, 0.6835, 0.617], ["O", 0.1994, 0.8713, 0.8019], ["Ti", 0.7819, 0.8326, 0.7958], ["Sc", 0.9481, 0.9663, 0.5961], ["Sc", 0.6316, 0.9061, 0.6289], ["O", 0.1793, 0.2121, 0.8725], ["O", 0.4763, 0.2726, 0.5911], ["Sc", 0.2592, 0.1368, 0.8187], ["O", 0.1811, 0.4053, 0.9261], ["O", 0.2699, 0.2276, 0.5474], ["O", 0.4493, 0.727, 0.5532], ["Ti", 0.529, 0.2716, 0.8327], ["O", 0.5718, 0.9403, 0.5642], ["Sc", 0.9145, 0.9268, 0.8836], ["O", 0.2964, 0.0528, 0.7599], ["Ti", 0.2616, 0.7861, 0.9425], ["O", 0.071, 0.3104, 0.7375], ["O", 0.3782, 0.3791, 0.503], ["O", 0.3887, 0.5944, 0.8371], ["O", 0.3349, 0.6324, 0.9371], ["O", 0.8443, 0.6838, 0.8087], ["O", 0.3396, 0.0032, 0.5842], ["Ti", 0.1076, 0.0985, 0.6569], ["Ti", 0.7135, 0.6757, 0.6564], ["O", 0.7032, 0.1399, 0.5998], ["O", 0.1418, 0.8619, 0.725], ["O", 0.6521, 0.1053, 0.9877], ["O", 0.4016, 0.6178, 0.6287], ["Ti", 0.919, 0.656, 0.7502], ["Ti", 0.0931, 0.7263, 0.5583], ["Ti", 0.5453, 0.6279, 0.575], ["O", 0.7521, 0.8551, 0.8602], ["O", 0.1073, 0.0559, 0.5973], ["O", 0.0132, 0.5464, 0.8796], ["Ti", 0.6526, 0.1202, 0.9262], ["Sc", 0.8052, 0.3525, 0.9053], ["O", 0.9012, 0.03, 0.538], ["O", 0.2324, 0.4107, 0.843], ["Ti", 0.0804, 0.4167, 0.8757], ["O", 0.1371, 0.7271, 0.9606], ["O", 0.7858, 0.603, 0.7013], ["O", 0.3053, 0.1752, 0.9341], ["O", 0.5553, 0.7394, 0.9014], ["O", 0.2397, 0.8586, 0.643], ["O", 0.9015, 0.2791, 0.6049], ["Ti", 0.2929, 0.3023, 0.9074], ["Ti", 0.3771, 0.3667, 0.5638], ["O", 0.5913, 0.4417, 0.7036], ["Sc", 0.5518, 0.0309, 0.8068], ["O", 0.6171, 0.0551, 0.8716], ["O", 0.6565, 0.7799, 0.7751], ["O", 0.933, 0.5116, 0.7586], ["O", 0.3953, 0.8408, 0.7806], ["O", 0.27, 0.434, 0.5914], ["O", 0.698, 0.3294, 0.5416], ["O", 0.2675, 0.0787, 0.6706], ["Ti", 0.9761, 0.6055, 0.6484], ["O", 0.4869, 0.4881, 0.5602], ["O", 0.8934, 0.9008, 0.957], ["Ti", 0.1692, 0.0863, 0.9207], ["Sc", 0.5986, 0.3079, 0.7414], ["O", 0.365, 0.8294, 0.984], ["Ti", 0.0041, 0.1758, 0.7533], ["O", 0.8755, 0.2979, 0.6861], ["Ti", 0.6438, 0.6122, 0.925], ["O", 0.0451, 0.0373, 0.8884], ["O", 0.3985, 0.9105, 0.5035], ["O", 0.5438, 0.2327, 0.9405], ["O", 0.8985, 0.2425, 0.7978], ["Sc", 0.7624, 0.4321, 0.689], ["O", 0.4931, 0.9034, 0.8463], ["O", 0.875, 0.3759, 0.9664], ["O", 0.2133, 0.806, 0.5437], ["O", 0.8297, 0.6045, 0.5566], ["O", 0.0454, 0.6992, 0.7807], ["O", 0.6435, 0.1933, 0.7972], ["O", 0.4373, 0.1512, 0.8231], ["O", 0.9539, 0.8957, 0.8191], ["Ti", 0.3559, 0.4606, 0.8141], ["Ti", 0.3614, 0.9726, 0.6439], ["O", 0.6304, 0.6463, 0.9798], ["O", 0.0406, 0.3888, 0.8167], ["O", 0.8202, 0.4387, 0.8442], ["O", 0.8695, 0.0841, 0.7489], ["O", 0.446, 0.8432, 0.6233], ["O", 0.0827, 0.6199, 0.52], ["O", 0.4204, 0.3386, 0.8714], ["O", 0.9675, 0.8139, 0.5629], ["Ti", 0.3624, 0.738, 0.6629], ["O", 0.3946, 0.3861, 0.95], ["Sc", 0.735, 0.9945, 0.5439], ["O", 0.1586, 0.0608, 0.5085], ["O", 0.6146, 0.6152, 0.5169], ["O", 0.0538, 0.0764, 0.7118], ["Ti", 0.7884, 0.1167, 0.8002], ["O", 0.0049, 0.6824, 0.6973], ["O", 0.6303, 0.3214, 0.874], ["O", 0.9171, 0.0869, 0.6469], ["O", 0.7188, 0.996, 0.68], ["O", 0.6106, 0.5678, 0.6359], ["O", 0.5516, 0.9871, 0.7431], ["O", 0.0873, 0.4923, 0.6578], ["O", 0.6791, 0.209, 0.696], ["O", 0.8839, 0.8341, 0.7453], ["O", 0.0083, 0.8965, 0.656], ["O", 0.7044, 0.3478, 0.6283], ["Sc", 0.251, 0.5197, 0.645], ["Ti", 0.4373, 0.8791, 0.5605], ["Ti", 0.5947, 0.08, 0.6984], ["Ti", 0.4229, 0.6543, 0.8893], ["O", 0.4773, 0.1943, 0.7216], ["Ti", 0.8979, 0.646, 0.8656], ["O", 0.0938, 0.1498, 0.9619], ["O", 0.1248, 0.2393, 0.6531], ["O", 0.2656, 0.49, 0.7691], ["Ti", 0.4884, 0.5318, 0.6771], ["Sc", 0.0011, 0.174, 0.8535], ["O", 0.215, 0.946, 0.9442], ["O", 0.752, 0.3821, 0.7547], ["Ti", 0.8119, 0.2043, 0.6423], ["Ti", 0.534, 0.3787, 0.9177], ["O", 0.2677, 0.2698, 0.7754], ["O", 0.7824, 0.6235, 0.9038], ["Ti", 0.0543, 0.8455, 0.7819], ["O", 0.6614, 0.737, 0.5959], ["O", 0.4606, 0.6678, 0.7055], ["O", 0.9238, 0.3942, 0.5254], ["O", 0.7859, 0.9196, 0.6003], ["Ti", 0.6225, 0.8954, 0.8848], ["O", 0.8822, 0.4844, 0.6358], ["O", 0.0881, 0.1304, 0.798], ["O", 0.3172, 0.7839, 0.8838], ["O", 0.6715, 0.4464, 0.9409], ["Sc", 0.8817, 0.9736, 0.6992], ["Ti", 0.2842, 0.9053, 0.7484], ["O", 0.8576, 0.0814, 0.8495], ["Sc", 0.3205, 0.1867, 0.7212], ["O", 0.2851, 0.0077, 0.859], ["Ti", 0.1182, 0.797, 0.6707], ["Sc", 0.5324, 0.8136, 0.7355], ["O", 0.666, 0.9485, 0.9361], ["O", 0.9585, 0.7638, 0.8868]]}, "definitions": "The barrier for holes is the channel's valence edge less the insulator's, and that for electrons is the insulator's conduction edge less the channel's. By our own rule, the glass's valence edge passes over one filled level for every 20 anions, which in oxides usually puts it 0.2 to 0.7 eV under the highest, and with nitrogen can put it further. Its conduction edge passes over up to as many empty levels that are spread over fewer than ten atoms.", "run_times": ["r²SCAN and HSE06 on the channel's crystal in our DFT code (8 atoms): 118 s on 16 vCPUs (AMD EPYC).", "melt, quench and vibrations of the glass with PET-MAD, 6 runs (114 atoms): 959 to 2,454 s each on 4 vCPUs (AMD EPYC, Intel Xeon).", "r²SCAN relaxation of the glass in our DFT code, 6 runs (114 atoms): 148 to 847 s each on 16 vCPUs (AMD EPYC).", "levels of the glass in our DFT code, once with HSE06 and twice with dielectric-dependent PBE0, 6 runs (114 atoms): 301 to 576 s each on 16 vCPUs (AMD EPYC, Intel Xeon).", "melt and quench of the insulator on the channel with PET-MAD, 10 runs (251 atoms): 640 to 1,370 s each on 16 vCPUs (AMD EPYC, Intel Xeon).", "r²SCAN relaxation of the stack in our DFT code, 10 runs (251 atoms): 369 to 753 s each on 16 vCPUs (AMD EPYC, Intel Xeon)."]}